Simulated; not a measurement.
{"formula": "Ca8In", "space_group": "I4/mmm", "property": "Bader charges", "method": {"name": "r²SCAN, with Bader's analysis of the density", "program": "our DFT code", "known_error": "In our tests on over 100 crystals, our DFT code's and VASP's mean charges of an element differed by 0.01 e in the median, and by about 0.3 e at most, in perchlorates, where our DFT code's match a calculation with all the electrons."}, "notes": ["Sites are numbered by element in the order of the structure's list, and are given only where an element's atoms differ by 0.05 e or more.", "A Bader charge is not an oxidation state: in a salt it's usually smaller, and in an alloy it also counts how the atoms share the space.", "Our own script averages the atoms' charges, and gives any maximum of the density on a bond between two like atoms of a non-metal or metalloid to those atoms.", "Electrons between the atoms, as in an electride, count as an atom's unless the density has a maximum there."], "values": {"mean_charges_e": {"Ca": 0.36, "In": -2.91}, "charges_of_unlike_sites_e": {"Ca1": -0.25, "Ca2": 0.98}, "mean_basin_volumes_Å3": {"Ca": 34.0, "In": 71.3}}, "structure": {"cell": {"a": 11.292, "c": 5.39}, "sites": [["Ca", "8h", 0.3444, 0.3444, 0], ["Ca", "8i", 0.3225, 0, 0], ["In", "2a", 0, 0, 0]], "relaxed_in": "r²SCAN", "starting_structure": "a calculated one from the Alexandria database"}, "ground_state": {"method": "r²SCAN", "program": "our DFT code", "energy_above_hull_meV_per_atom": 59, "magnetic_order": "none"}, "run_times": {"this_property": ["Our DFT code, r²SCAN single point with Bader charges (9 atoms, 320 k-points): 26 s on 4 vCPUs (Intel Xeon)."]}}